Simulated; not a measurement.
{"formula": "Zr5Zn3", "space_group": "P4/mmm", "property": "optical response and colour of a metal", "method": {"name": "r²SCAN", "program": "dft", "known_error": "In our tests on 21 metals, its reflectance near 633 nm missed the measured one by 4 percentage points in the median, but by 19 to 28 in copper, TiN and AuAl₂, and in an earlier test by 38 in VN."}, "notes": ["The spectrum is that of independent particles, without local fields or spin–orbit coupling. The free electrons' damping isn't calculated, but taken as 0.1 eV. The transitions between bands are smeared by 0.1 eV, and their lifetimes, which would smooth peaks and dips, are left out.", "A reflectance is a flat surface's at normal incidence, and the colour is that of its mirror reflection in daylight. They and ε are means over polarisations. The film is free-standing and has that mean ε, and the sunlight is AM1.5G. The sphere is far smaller than the wavelength, and a value for a range is a mean over photon energy.", "The lowest plasmon is taken as the first energy at which ε₁ rises through zero with an ε₂ under 2, or under 5 if that zero is sharp. The strongest peak of energy loss can lie far higher. Over 8 eV ε₁ often grazes zero, so the plasmon can be many eV wide, and another zero could have counted. Its energy hasn't been tested against measurement."], "structure": {"cell": {"a": 3.295, "c": 14.65}, "sites": [["Zr", "1a", 0, 0, 0], ["Zr", "2g", 0, 0, 0.2358], ["Zr", "2h", 0.5, 0.5, 0.3796], ["Zn", "1b", 0, 0, 0.5], ["Zn", "2h", 0.5, 0.5, 0.116]], "relaxed_in": "r²SCAN", "starting_structure": "a calculated one from the Alexandria database"}, "values": {"unscreened_plasma_energy_of_free_electrons_eV": 3.27, "least_unscreened_plasma_energy_over_polarisations_eV": 2.01, "polarisation_of_plasmon_and_onset": "across c", "lowest_plasmon_eV": 15.52, "interband_onset_eV": null, "reflectance_percent": {"450 nm": 55, "550 nm": 56, "633 nm": 56, "650 nm": 55}, "permittivity_at_633_nm": {"ε1": 4.6, "ε2": 26}, "interband_ε2": {"0.5 eV": 43, "0.75 eV": 41, "1 eV": 31, "1.25 eV": 27, "1.5 eV": 25, "2 eV": 26, "3 eV": 16, "5 eV": 7.4}, "colour_CIELAB": {"L*": 80, "a*": -1, "b*": 0, "C*": 1}, "sunlight_absorbed_by_an_opaque_piece_percent": 43, "daylight_through_a_10_nm_film_percent": 18, "width_of_hyperbolic_range_eV": 0.0, "absorption_of_a_small_sphere_in_water_um2_per_um3": {"400 to 700 nm": 13, "700 to 1350 nm": 4.6}, "mean_interband_ε2_from_800_to_2500_nm": 33}, "ground_state": {"method": "r²SCAN", "program": "dft", "energy_above_hull_meV_per_atom": 13, "magnetic_order": "none"}, "notes_on_the_results": {"notes": ["The free electrons' plasma energy is 3.27 eV (3.7 across c and 2.0 along c). The plasmon is given for light polarised across c, where the crystal conducts best. That polarisation's ε₁ first rises through zero at 0.91 eV, but with an ε₂ of 26 that is too damped to count as a plasmon. The lowest zero that is sharp, or has little loss, is the plasmon at 15.52 eV.", "Up to 8 eV, the mean ε₂ of the transitions between bands has a local peak of 5.9 at 7.4 eV. For light polarised across c, the ε₂ of the transitions between bands is already over 1 at 0.3 eV, the lowest energy that is looked at, so no onset is given. A clear window, in which it stays under 1 just above the plasmon, is looked for only where the plasmon lies under 5 eV.", "At 633 nm, by axis, ε is 7.1 + 27i across c and −0.48 + 23i along c.", "The absorption of a small sphere of it in water has no strong, clear peak between 0.5 and 5 eV, but rises to 71 μm² per μm³ by 5 eV. The sphere's plasmon needs ε₁ near −3.5 and a small ε₂.", "From 0.3 eV, the lowest energy that is looked at, to 0.91 eV, ε₁ is negative for one polarisation and positive for another, and that is the widest of several such stretches. But to count as hyperbolic it has to be larger in size than ε₂ in both, and no such range is 0.05 eV wide. Within that stretch it comes nearest at 0.52 eV, where ε is −9.7 + 42i across c and 15 + 67i along c."]}, "run_times": {"this_property": ["r²SCAN single point with independent-particle optics (8 atoms, 507 k-points, 122 bands, k·p interpolation between the k-points): 71 s on 4 vCPUs (AMD EPYC)."]}}